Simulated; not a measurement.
{"formula": "Pd8AsP2", "space_group": "Cm", "property": "relaxed structure and formation energy", "method": {"name": "r²SCAN", "program": "dft", "known_error": "On compounds other than oxides and halides in our tests, it missed measured formation enthalpies by 0.06 eV per atom and volumes by 1.6% on average. Its competing phases and elements may have used any of our builds. Put on one zero, their energies agreed within 0.13 meV per atom in nine of ten, but about one magnetic run in fifty ended in another state."}, "notes": ["A learned potential took the relaxation's first steps, and DFT finished it. No distortion of lower symmetry was looked for, except any that an order of spins or orbitals brings, so the crystal may be unstable against one.", "The hull is built from a list of measured and predicted phases of these elements, in the same method. Most of those were relaxed by a learned potential and then loosely by DFT, which in a few left the potential's cell as it was.", "In our tests the cohesive energies of 22 transition metals missed by 0.4 eV per atom on average, and a compound carries its elements' errors in proportion.", "The states at the Fermi level are averaged over about 0.1 eV.", "A label such as Pd1 counts that element's sites, in the structure's order.", "Our list of phases has no other structure of this formula, so none was compared."], "structure": {"cell": {"a": 7.283, "b": 10.625, "c": 4.432, "beta": 105.58}, "sites": [["Pd", "2a", 0, 0, 0], ["Pd", "2a", 0.2537, 0, 0.6347], ["Pd", "4b", 0.1168, 0.2633, 0.814], ["Pd", "4b", 0.3203, 0.3688, 0.4112], ["Pd", "4b", 0.4189, 0.1332, 0.2136], ["As", "2a", 0.628, 0, 0.915], ["P", "4b", 0.122, 0.1784, 0.3216]], "relaxed_in": "r²SCAN", "before_relaxation": {"source": "a calculated one from the Alexandria database", "space_group": "Cm", "cell": {"a": 7.335, "b": 10.696, "c": 4.474, "beta": 105.67}, "sites": [["Pd", "2a", 0, 0, 0], ["Pd", "2a", 0.2518, 0, 0.633], ["Pd", "4b", 0.1174, 0.2631, 0.814], ["Pd", "4b", 0.3201, 0.3693, 0.4113], ["Pd", "4b", 0.419, 0.1326, 0.2143], ["As", "2a", 0.627, 0, 0.9073], ["P", "4b", 0.1216, 0.1791, 0.3203]]}}, "values": {"formation_energy_eV_per_atom": -0.428, "energy_above_hull_meV_per_atom": 44, "cohesive_energy_eV_per_atom": 4.29, "band_gap_eV": 0.0, "states_at_fermi_level_per_eV_per_atom": 0.38, "unenhanced_sommerfeld_coefficient_mJ_per_K2_per_mol_of_atoms": 0.9, "density_g_per_cm3": 9.93, "volume_Å3_per_atom": 15.02, "magnetic_order": "none", "dimensions_of_bonding": 3, "is_polar": true, "nearest_neighbours_Å": {"Pd–P": 2.37, "Pd–As": 2.55}, "neighbours": {"Pd1 and Pd5": "2 P at 2.39 to 2.46 Å, 1 As at 2.63 to 2.68 Å and 8 Pd at 2.76 to 3.10 Å [more As from 3.38 Å]", "Pd2": "2 P at 2.39 Å (105° apart), 1 As at 2.68 Å and 6 Pd at 2.76 to 2.92 Å", "Pd3": "2 P at 2.37 and 2.41 Å, 1 As at 2.55 Å and 8 Pd at 2.78 to 3.14 Å", "Pd4": "2 P at 2.39 and 2.45 Å, 2 As at 2.66 and 3.25 Å and 8 Pd at 2.78 to 2.94 Å", "As": "10 Pd (8 at 2.55 to 2.68 and 2 at 3.25 Å)", "P": "8 Pd at 2.37 to 2.46 Å [PPd₈ square antiprism]"}, "lowest_mixture_of_other_formulas": [{"formula": "Pd3P", "space_group": "Pnma", "share_of_atoms": 0.727, "formation_energy_eV_per_atom": -0.509, "structure_is_from": "the Materials Project"}, {"formula": "Pd7As3", "space_group": "R-3", "share_of_atoms": 0.248, "formation_energy_eV_per_atom": -0.376, "structure_is_by_analogy": true}, {"formula": "PdAs2", "space_group": "Pa-3", "share_of_atoms": 0.025, "formation_energy_eV_per_atom": -0.345, "structure_is_from": "the Materials Project"}], "energy_above_that_mixture_meV_per_atom": 44}, "notes_on_the_results": {"notes": ["Through their 1 As and 2 P, Pd1, Pd3 and Pd5 each share edges with 3 Pd, and corners with 17 Pd (Pd–As/P–Pd 59 to 167°). Through its 1 As and 2 P, Pd2 shares an edge with 1 Pd, and corners with 21 Pd (Pd–P/As–Pd 65 to 161°). Through its 2 As and 2 P, Pd4 shares edges with 6 Pd, and corners with 20 Pd (Pd–P/As–Pd 59 to 167°).", "The formation energy is relative to fcc Pd (ferromagnetic in r²SCAN, unlike the real metal; the moments lower that metal by about 10 meV per Pd atom), black As (not its usual form) and black P (measured enthalpies usually start from red P or else from white P, which lies higher).", "No lower state came from starting with parallel spins."]}, "run_times": {"relaxation_and_ground_state": ["The learned potential PET-MAD, first guess at the structure, which DFT may not use (11 atoms): 11 s on 4 vCPUs (AMD EPYC).", "r²SCAN single point, 2 runs (11 atoms): 30 s (200 k-points, light settings) and 41 s (75 k-points, spin-polarised) on 4 vCPUs (Intel Xeon).", "r²SCAN single point, 3 runs (11 atoms): from 23 s (200 k-points, spin-polarised, light settings) to 33 s (588 k-points) on 16 vCPUs (Intel Xeon), summing to 79 s.", "r²SCAN relaxation (11 atoms, 250 k-points, 5 steps): 11 s on 16 vCPUs (AMD EPYC).", "r²SCAN single point with band energies (11 atoms, 288 k-points, bands at 382 k-points): 46 s on 16 vCPUs (Intel Xeon).", "Together these used 42 vCPU-minutes."]}}